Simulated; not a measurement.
{"formula": "YbNi5Si3", "space_group": "Pnma", "property": "orbital make-up of the electronic states", "method": {"name": "r²SCAN, with Löwdin's projections of the states", "program": "our DFT code", "known_error": "In our tests on 61 crystals, our DFT code and VASP agreed within 0.05 eV on a centre and 1 point on a share nine times in ten, but another choice of orbitals often changes a share by 10 to 60% of itself, and typically moves a centre by 0.1 eV, or by 0.3 for an early metal's d and 0.7 for a metal's p."}, "notes": ["Our DFT code projects the states on free atoms' orbitals, made orthogonal by Löwdin's method, and our own script averages over energy, so counts and shares are approximate.", "A shell's centre is the mean energy of the middle 80% of its filled states, over all its element's atoms, and its marks are the means around their 10% and 90% points. Its count includes its share of the bonds, so a formally empty shell has one too.", "Energies are from the Fermi level, and states are counted down to −12 eV, or −17 for Yb 5d and Si 3p. A shell may have gaps between its marks, so its centre is a mean and needn't be a level. Weight in a distant band can pull a mark far out, and the centre too.", "Densities of states are of both spins, and are converged to about 5%, except beside narrow peaks and in dips. Those at the Fermi level are averaged over about 0.1 eV, so beside a steep edge they take in its tail.", "The rest of the states lies in shells that aren't named, such as most elements' outer s, or in no orbital, as between the atoms. Most metals' empty p shells aren't projected on, so their neighbours' counts and shares take in part of that weight.", "The d shell of Yb is wide enough to take in part of the neighbours' states, so its weight in the filled states and at the Fermi level can be too high.", "These states are calculated without spin–orbit coupling, which would split Yb 4f.", "The remaining notes are on the crystal's structure and ground state.", "r²SCAN binds trivalent Yb too weakly, by about 0.6 eV for each Yb atom beyond its usual error, and divalent YbCl₂ by 0.4, in our tests against measurement. It also puts Yb's filled 4f levels too high, which narrows the gap of a compound of divalent Yb or closes it."], "caution": "The crystal's structure or ground state is in some doubt; see the notes after the results.", "structure": {"cell": {"a": 18.509, "b": 3.72, "c": 6.623}, "sites": [["Yb", "4c", 0.143, 0.25, 0.1237], ["Ni", "4c", 0.014, 0.25, 0.3834], ["Ni", "4c", 0.1156, 0.25, 0.6412], ["Ni", "4c", 0.294, 0.25, 0.9363], ["Ni", "4c", 0.2998, 0.25, 0.3176], ["Ni", "4c", 0.4953, 0.25, 0.6331], ["Si", "4c", 0.2387, 0.25, 0.6266], ["Si", "4c", 0.4146, 0.25, 0.916], ["Si", "4c", 0.4252, 0.25, 0.3464]], "relaxed_in": "r²SCAN", "starting_structure": "a calculated one from the Materials Project"}, "values": {"filled_shells": {"Yb 5d": {"electrons_per_atom": 2.4, "centre_eV": -4.08, "lower_mark_eV": -9.5, "upper_mark_eV": -0.6}, "Yb 4f": {"electrons_per_atom": 13.6, "centre_eV": -0.73, "lower_mark_eV": -1.1, "upper_mark_eV": -0.3}, "Ni 3d": {"electrons_per_atom": 8.9, "centre_eV": -2.38, "lower_mark_eV": -4.2, "upper_mark_eV": -1.1}, "Si 3p": {"electrons_per_atom": 3.0, "centre_eV": -4.15, "lower_mark_eV": -6.6, "upper_mark_eV": -1.2}}, "states_at_the_fermi_level_per_eV_per_atom": 0.8, "mean_states_per_eV_per_atom_in_ranges_from_the_fermi_level": {"−1.5 to 0 eV": 1.77, "−0.3 to 0 eV": 0.84, "0 to 0.3 eV": 0.54, "0 to 1.5 eV": 0.41}, "shares_at_the_fermi_level_percent": {"Yb 4f": 44, "Ni 3d": 31, "Si 3p": 13, "Yb 5d": 6, "the rest": 5}, "states_at_the_fermi_level_per_eV_per_atom_of_its_element": {"Yb 5d": 0.45, "Yb 4f": 3.19, "Ni 3d": 0.45, "Si 3p": 0.31}}, "ground_state": {"method": "r²SCAN", "program": "our DFT code", "energy_above_hull_meV_per_atom": 0, "magnetic_order": "antiferromagnetic", "kind_of_order_is_decided_in_this_method": false}, "notes_on_the_results": {"notes": ["Within 1.5 eV of the Fermi level the density of states, per eV and atom and averaged over about 0.1 eV, is highest (4.29) at −0.80 eV. It stays above half of that from −0.93 to −0.68 eV. Within 1.5 eV of the Fermi level it is lowest (0.27) at the upper end of that range.", "The remaining notes are on the crystal's structure and ground state.", "The magnetic order is undecided, since the lowest states are too close to rank with confidence. DFT often gives a metal weak moments that the real one lacks, so this one's may not be real.", "Spin–orbit coupling takes the ground state's density of states at the Fermi level from 0.80 to 1.11 per eV per atom. So large a change may come from a sharp peak, and is then unreliable.", "Spin–orbit coupling takes the ground state's largest spin moment from 0.34 to 0.16 μB."]}, "run_times": {"this_property": ["Our DFT code, r²SCAN single point with density of states, with its SCF unconverged (72 atoms, 90 k-points, 360-point k-mesh for the density of states, spin-polarised): 95 min on 16 vCPUs (Intel Xeon).", "Our DFT code, r²SCAN single point with density of states (72 atoms, 90 k-points, 360-point k-mesh for the density of states, spin-polarised): 1.7 h on 32 vCPUs (Intel Xeon).", "Together these used 80 vCPU-hours."]}}